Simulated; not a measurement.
{"formula": "HgCd2S3", "space_group": "Cmc2_1", "property": "point defect", "of": {"defect": "In on Cd's site"}, "method": {"name": "DD-RSH-CAM supercell at one k-point, with the atoms held where r²SCAN+rVV10 left them after a search in PBEsol, and corrected for its size", "program": "VASP 6.6.1, with our DFT code for the band gap and the permittivities, and pydefect 0.10.1 for the correction", "known_error": "Seventeen donors' levels were 0.19 eV from measured ones on average, but the six deeper than 0.1 eV were 0.4 off and the worst 1.7."}, "notes": ["Charges from +1 to −1 were calculated, in a supercell of 48 atoms whose images lie 9.9 Å apart. There, at one mean-value k-point, away from Γ, VASP relaxed eleven defect structures with PBEsol, and then, with r²SCAN+rVV10, the best at each charge that the defect held. A relaxation stops, often at its first step in the second functional, once it is predicted to gain under 4 meV more in the first or 8 meV in the second, and that gain is counted. One that runs out of steps may have up to 50 meV left. The size correction (after Kumagai and Oba) uses a static permittivity of 11.0 to 12.2 by axis.", "Only the nearest neighbours are listed, so longer bonds may be left out.", "A shallow level's depth isn't the hybrid's own, since the model takes its mass and permittivity from the study in r²SCAN.", "The remaining notes are on the crystal's structure and ground state.", "Without spin–orbit coupling, a narrow gap in r²SCAN+rVV10 of a compound of Sb, Te, Hg or Tl can be too wide as well as too narrow."], "caution": "Some of these results are doubtful; see the notes after them.", "values": {"host_band_gap_eV": 2.06, "stable_charges": [1, 0], "transition_levels": [{"charges": "+1/0", "above_valence_band_eV": 2.04, "below_conduction_band_eV": 0.01, "kind": "shallow donor"}]}, "structure": {"cell": {"a": 12.447, "b": 7.189, "c": 6.767}, "sites": [["Hg", "4a", 0, 0.1678, 0], ["Cd", "8b", 0.1669, 0.3331, 0.4997], ["S", "4a", 0, 0.1683, 0.6216], ["S", "8b", 0.1679, 0.3351, 0.125]], "relaxed_in": "r²SCAN+rVV10", "starting_structure": "a calculated one from the Alexandria database"}, "ground_state": {"method": "r²SCAN+rVV10", "program": "our DFT code", "energy_above_hull_meV_per_atom": 17, "magnetic_order": "none"}, "notes_on_the_results": {"notes": ["VASP then ran DD-RSH-CAM on two of the defect's structures and on the perfect cell, with the atoms held. Those are the states that were stable in r²SCAN or might become so, and the hybrid hasn't tested any other charge. The valence-band top is the perfect cell's highest level, moved by r²SCAN's step from its k-point to the true top, and the gap of 2.1 eV is DD-RSH-CAM's by our DFT code. These values leave out spin–orbit coupling, which narrows the ground state's gap by 0.02 eV. DD-RSH-CAM's share of exact exchange falls from 100% at short range to 16% at long range, which is the inverse of the crystal's electronic permittivity, and is half way between at 0.4 Å.", "As the Fermi level rises through the gap, the defect's charge goes from +1 to 0. (+1/0) is shallow: no deeper state of its electron was found, and a hydrogen-like model with a calculated band mass of 0.13 free-electron masses binds it by roughly 0.014 eV. No negative state was found to be stable in the gap.", "Counting from the valence-band top, the study from r²SCAN+rVV10's energies, in HSE06's gap of 1.6 eV, has (+1/0) shallow, about 0.014 eV from the conduction-band bottom by a hydrogen-like model.", "At a charge of +1, it has 4 S at 2.46 Å, where Cd had 4 S at 2.53 Å.", "In DD-RSH-CAM some of the charge is in a band at a charge of 0, so that state is left out.", "At a charge of −1 the extra electrons spread widely from each of the search's usual starting structures that settled in PBEsol, whose conduction band lies too low. So four distorted starting structures were relaxed again at a k-point where that band lies 0.90 eV higher. The lowest structure that kept those electrons localised was relaxed in r²SCAN+rVV10 at the usual k-point, and kept them there too.", "These further numbers aren't settled. A state at a charge of 0 isn't counted, since some of the charge is in a band. If it is counted, then by DD-RSH-CAM's own states, at +1 and 0, (+1/0) lies 0.60 eV inside the conduction band. The energy of so spread an electron depends on the cell. At its one k-point, the perfect crystal's lowest empty level lies 1.07 eV above the conduction-band bottom, and the electron gains up to 0.27 eV by exchange with itself."]}, "run_times": {"this_property": ["Our DFT code, r²SCAN DFPT permittivity and Born charges with their ground state (12 atoms, 96 k-points, 336-point k-mesh for the density and further k-points of its own for the field's response): 2.5 min on 16 vCPUs (AMD EPYC).", "Our DFT code, RPA@r²SCAN dielectric matrix at one q-point with its ground state (12 atoms, 4 k-points, 1,263 empty bands, 150 eV screening cutoff): 70 s on 16 vCPUs (Intel Xeon).", "Our DFT code, DD-RSH-CAM single point (12 atoms, 64 k-points): 2.5 min on 16 vCPUs (Intel Xeon).", "Our DFT code, r²SCAN single point, 2 runs (12 atoms): 9 s (36 k-points) and 24 s (128 k-points) on 4 vCPUs (AMD EPYC).", "Our DFT code, r²SCAN single point with band energies, 2 runs (12 atoms, 36 k-points): 11 s (bands at 4 k-points) and 29 s (bands at 55 k-points) on 4 vCPUs (AMD EPYC).", "Our DFT code, HSE06 single point (12 atoms, 64 k-points): 2.5 min on 16 vCPUs (Intel Xeon).", "Our DFT code, r²SCAN single point with band energies (12 atoms, 64 k-points, bands at 4 k-points): 25 s on 4 vCPUs (Intel Xeon).", "Our DFT code, r²SCAN DFPT Γ-point phonons, permittivity and Born charges with their ground state (12 atoms, 96 k-points, 336-point k-mesh for the density and further k-points of its own for the field's response): 4.8 min on 16 vCPUs (Intel Xeon).", "pydefect, finite-size charge corrections, 12 runs: 2 to 3 s each on 4 vCPUs (Intel Xeon), summing to 28 s.", "Its runs, timed or not, include those on the perfect crystal, and the semilocal search for the defect's structures."]}}